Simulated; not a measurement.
{"formula": "BaCaLa2Se4", "space_group": "P2/m", "property": "relaxed structure and formation energy", "method": {"name": "r²SCAN+rVV10", "program": "dft"}, "notes": ["A learned potential took the relaxation's first steps, and DFT finished it. No distortion of lower symmetry was looked for, except any that an order of spins or orbitals brings, so the crystal may be unstable against one.", "The hull is built from a list of measured and predicted phases of these elements, in the same method. Most of those were relaxed by a learned potential and then loosely by DFT, which in a few left the potential's cell as it was.", "The states at the Fermi level are averaged over about 0.1 eV.", "A label such as La1 counts that element's sites, in the structure's order.", "The formation energy is relative to bcc Ba, fcc Ca, double hcp La and trigonal Se.", "Our list of phases has no other structure of this formula, so none was compared."], "values": {"formation_energy_eV_per_atom": -2.248, "energy_above_hull_meV_per_atom": 72, "cohesive_energy_eV_per_atom": 5.21, "band_gap_eV": 0.0, "states_at_fermi_level_per_eV_per_atom": 0.44, "unenhanced_sommerfeld_coefficient_mJ_per_K2_per_mol_of_atoms": 1.04, "density_g_per_cm3": 5.46, "volume_Å3_per_atom": 29.32, "magnetic_order": "none", "dimensions_of_bonding": 3, "is_polar": false, "nearest_neighbours_Å": {"La–Se": 3.0, "Ca–Se": 3.04, "Ba–Se": 3.16}, "neighbours": {"Ba": "6 Se (2 at 3.16 and 4 at 3.17 Å) [BaSe₆ octahedron, angles 86 to 94°]", "Ca": "6 Se (4 at 3.04 and 2 at 3.05 Å) [CaSe₆ octahedron, angles 87 to 93°]", "La1": "6 Se (2 at 3.12 and 4 at 3.13 Å) [LaSe₆ octahedron]", "La2": "6 Se (4 at 3.00 and 2 at 3.01 Å) [LaSe₆ octahedron]", "Se1": "3 La (1 at 3.01 and 2 at 3.13 Å), 2 Ca at 3.04 Å and 1 Ba at 3.16 Å", "Se2": "3 La (2 at 3.00 and 1 at 3.12 Å), 1 Ca at 3.05 Å and 2 Ba at 3.17 Å"}, "lowest_mixture_of_other_formulas": [{"formula": "LaSe", "space_group": "Fm-3m", "share_of_atoms": 0.5, "formation_energy_eV_per_atom": -2.274, "structure_is_from": "the Materials Project"}, {"formula": "BaSe", "space_group": "Fm-3m", "share_of_atoms": 0.25, "formation_energy_eV_per_atom": -2.395, "structure_is_from": "the Materials Project"}, {"formula": "CaSe", "space_group": "Fm-3m", "share_of_atoms": 0.25, "formation_energy_eV_per_atom": -2.337, "structure_is_from": "the Materials Project"}], "energy_above_that_mixture_meV_per_atom": 72}, "structure": {"cell": {"a": 7.542, "b": 4.326, "c": 7.605, "beta": 109.03}, "sites": [["Ba", "1a", 0, 0, 0], ["Ca", "1e", 0.5, 0.5, 0], ["La", "1f", 0, 0.5, 0.5], ["La", "1g", 0.5, 0, 0.5], ["Se", "2m", 0.2628, 0, 0.7505], ["Se", "2n", 0.2662, 0.5, 0.2599]], "relaxed_in": "r²SCAN+rVV10", "before_relaxation": {"source": "a calculated one from the Alexandria database", "space_group": "P2/m", "cell": {"a": 7.595, "b": 4.361, "c": 7.663, "beta": 109.07}, "sites": [["Ba", "1a", 0, 0, 0], ["Ca", "1e", 0.5, 0.5, 0], ["La", "1f", 0, 0.5, 0.5], ["La", "1g", 0.5, 0, 0.5], ["Se", "2m", 0.2623, 0, 0.7483], ["Se", "2n", 0.2668, 0.5, 0.2623]]}}, "notes_on_the_results": {"notes": ["Through its 6 Se, Ba shares edges with 2 Ba, 4 Ca and 6 La, and corners with 6 La. Through its 6 Se, Ca shares edges with 4 Ba, 2 Ca and 6 La, and corners with 6 La. Through its 6 Se, La1 shares edges with 4 Ba, 2 Ca and 6 La, and corners with 6 Ca. Through its 6 Se, La2 shares edges with 2 Ba, 4 Ca and 6 La, and corners with 6 Ba.", "No lower state came from starting with parallel or opposed spins. The first, coarse run had moments, which died in the relaxation."], "on_the_method": {"known_error": "On compounds with a large volume per atom in our tests, it missed measured formation enthalpies by 0.06 eV per atom and volumes by 1.7% on average. Its competing phases and elements may have used any of our builds. Put on one zero, their energies agreed within 0.13 meV per atom in nine of ten, but about one magnetic run in fifty ended in another state."}}, "run_times": {"relaxation_and_ground_state": ["The learned potential PET-MAD, first guess at the structure, which DFT may not use (8 atoms): 14 s on 4 vCPUs (AMD EPYC).", "r²SCAN+rVV10 single point, 2 runs (8 atoms): 13 s (128 k-points, light settings) and 19 s (48 k-points, spin-polarised) on 4 vCPUs (AMD EPYC).", "r²SCAN+rVV10 single point, 8 runs: from 7 s (8 atoms, 128 k-points, spin-polarised, light settings) to 14 s (16 atoms, 64 k-points, spin-polarised, light settings) on 16 vCPUs (AMD EPYC), summing to 88 s.", "r²SCAN+rVV10 relaxation, 3 runs (8 atoms, 4 steps): from 18 s (384 k-points) to 26 s (168 k-points, spin-polarised) on 16 vCPUs, summing to 63 s.", "r²SCAN+rVV10 single point with band energies (8 atoms, 200 k-points, bands at 274 k-points): 18 s on 16 vCPUs (AMD EPYC).", "Together these used 48 vCPU-minutes."]}}